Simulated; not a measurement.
{"formula": "C6H12MnN8O2", "space_group": "C2/c", "property": "infrared spectrum", "method": {"name": "r²SCAN+rVV10, from the harmonic vibrations at Γ and the Born charges, with those charges from Berry phases, and with the electronic permittivity in HSE06", "program": "dft", "known_error": "In our tests of r²SCAN on 200 measured infrared and Raman lines of 41 crystals, half of the frequencies were within 1.6% and nine in ten within 7%, soft ones worst, but no intensity was compared with a measurement; none of those tests was on a magnet."}, "notes": ["In our tests HSE06's electronic permittivity was 5% below the measured one in MnO, and 7 to 25% below PBEsol+U's in four oxides.", "By symmetry, the optical modes are 42Ag + 42Bg, seen in Raman spectra alone; and 44Au + 43Bu, seen in infrared spectra alone.", "Only a few kinds of bond are examined in naming a mode's motion, so it may also stretch others.", "The lines are at their harmonic, transverse frequencies. Stability away from Γ wasn't calculated. Intensities are areas, averaged over directions and for a mole of the formula as it's written. A relative one has the largest as 100, and is null where symmetry forbids the line. Brackets give the direction of the field that is absorbed. Only the main shares of the kinetic energy are given.", "Harmonic stretches of bonds to H lie several per cent above the real ones.", "The remaining notes are on the crystal's structure and ground state.", "r²SCAN makes azides too stable beside N₂. So an azide can seem stable though the real one would release energy by giving off N₂.", "Without a U, the gap in r²SCAN+rVV10 of a compound with moments on an open d shell can be several times too narrow.", "r²SCAN+rVV10 can choose the wrong magnetic order, or give one to a crystal that really has none."], "caution": "Some of these results are doubtful; see the notes after them.", "structure": {"cell": {"a": 20.08, "b": 7.635, "c": 7.156, "beta": 92.66}, "sites": [["Mn", "4c", 0.25, 0.25, 0], ["C", "8f", 0.0315, 0.1973, 0.7932], ["C", "8f", 0.0325, 0.1036, 0.2922], ["C", "8f", 0.0693, 0.2695, 0.3323], ["O", "8f", 0.1757, 0.064, 0.0626], ["N", "8f", 0.0629, 0.0472, 0.835], ["N", "8f", 0.1824, 0.4668, 0.0641], ["N", "8f", 0.1964, 0.4001, 0.6365], ["N", "8f", 0.2093, 0.265, 0.7097], ["H", "8f", 0.0387, 0.364, 0.4045], ["H", "8f", 0.0582, 0.3175, 0.8293], ["H", "8f", 0.0846, 0.3307, 0.2026], ["H", "8f", 0.1147, 0.2439, 0.4165], ["H", "8f", 0.1368, 0.0513, 0.9727], ["H", "8f", 0.1875, 0.0532, 0.6102]], "relaxed_in": "r²SCAN+rVV10", "starting_structure": "a measured one from the Crystallography Open Database"}, "values": {"infrared_active_lines": 87, "strongest_line_cm-1": 2127, "its_intensity_km_per_mol": 4387, "total_intensity_km_per_mol": 17326, "highest_polar_longitudinal_frequency_cm-1": 3381, "lines": [{"frequency_cm-1": 45, "symmetry": "Bg", "relative_intensity": null, "raman_active": true, "kinetic_energy": "C 56%, N 20%, H 19%", "motion": "turns C₆H₈N₂ groups"}, {"frequency_cm-1": 50, "symmetry": "Au (∥ b)", "relative_intensity": 0, "raman_active": false, "kinetic_energy": "N 26%, C 25%, Mn 22%"}, {"frequency_cm-1": 55, "symmetry": "Bu (⊥ b)", "relative_intensity": 0, "raman_active": false, "kinetic_energy": "N 39%, C 37%, Mn 18%"}, {"frequency_cm-1": 55, "symmetry": "Bg", "relative_intensity": null, "raman_active": true, "kinetic_energy": "C 57%, H 20%, N 16%", "motion": "turns C₆H₈N₂ groups"}, {"frequency_cm-1": 58, "symmetry": "Au (∥ b)", "relative_intensity": 0, "raman_active": false, "kinetic_energy": "N 38%, C 30%, H 17%"}, {"frequency_cm-1": 58, "symmetry": "Ag", "relative_intensity": null, "raman_active": true, "kinetic_energy": "C 63%, N 26%", "motion": "shifts C₆H₈N₂ groups"}, {"frequency_cm-1": 58, "symmetry": "Bg", "relative_intensity": null, "raman_active": true, "kinetic_energy": "C 46%, N 31%"}, {"frequency_cm-1": 68, "symmetry": "Bu (⊥ b)", "relative_intensity": 0, "raman_active": false, "kinetic_energy": "C 53%, H 19%, N 18%", "motion": "turns C₆H₈N₂ groups"}, {"frequency_cm-1": 70, "symmetry": "Ag", "relative_intensity": null, "raman_active": true, "kinetic_energy": "H 39%, C 37%, N 18%", "motion": "turns C₆H₈N₂ groups"}, {"frequency_cm-1": 81, "symmetry": "Ag", "relative_intensity": null, "raman_active": true, "kinetic_energy": "N 66%, O 32%", "motion": "shifts N₃ groups"}, {"frequency_cm-1": 82, "symmetry": "Bg", "relative_intensity": null, "raman_active": true, "kinetic_energy": "N 74%", "motion": "shifts N₃ groups"}, {"frequency_cm-1": 86, "symmetry": "Au (∥ b)", "relative_intensity": 0, "raman_active": false, "kinetic_energy": "Mn 28%, N 21%, O 19%"}, {"frequency_cm-1": 97, "symmetry": "Bu (⊥ b)", "relative_intensity": 0, "raman_active": false, "kinetic_energy": "N 41%, C 27%"}, {"frequency_cm-1": 105, "symmetry": "Bu (⊥ b)", "relative_intensity": 0, "raman_active": false, "kinetic_energy": "N 51%, Mn 20%"}, {"frequency_cm-1": 106, "symmetry": "Au (∥ b)", "relative_intensity": 0, "raman_active": false, "kinetic_energy": "N 49%, O 17%, Mn 17%"}, {"frequency_cm-1": 107, "symmetry": "Ag", "relative_intensity": null, "raman_active": true, "kinetic_energy": "N 61%, O 21%"}, {"frequency_cm-1": 117, "symmetry": "Bg", "relative_intensity": null, "raman_active": true, "kinetic_energy": "C 50%, N 26%, H 19%", "motion": "shifts C₆H₈N₂ groups"}, {"frequency_cm-1": 118, "symmetry": "Bu (⊥ b)", "relative_intensity": 0, "raman_active": false, "kinetic_energy": "C 46%, H 38%"}, {"frequency_cm-1": 123, "symmetry": "Bg", "relative_intensity": null, "raman_active": true, "kinetic_energy": "N 52%, O 38%"}, {"frequency_cm-1": 133, "symmetry": "Au (∥ b)", "relative_intensity": 0, "raman_active": false, "kinetic_energy": "N 49%, Mn 44%"}, {"frequency_cm-1": 136, "symmetry": "Bu (⊥ b)", "relative_intensity": 0, "raman_active": false, "kinetic_energy": "N 49%, O 35%"}, {"frequency_cm-1": 142, "symmetry": "Au (∥ b)", "relative_intensity": 0, "raman_active": false, "kinetic_energy": "N 50%, O 17%, H 17%"}, {"frequency_cm-1": 144, "symmetry": "Bg", "relative_intensity": null, "raman_active": true, "kinetic_energy": "N 68%, C 18%"}, {"frequency_cm-1": 153, "symmetry": "Au (∥ b)", "relative_intensity": 0, "raman_active": false, "kinetic_energy": "N 66%"}, {"frequency_cm-1": 154, "symmetry": "Ag", "relative_intensity": null, "raman_active": true, "kinetic_energy": "N 52%, H 26%"}, {"frequency_cm-1": 158, "symmetry": "Bu (⊥ b)", "relative_intensity": 1, "raman_active": false, "kinetic_energy": "Mn 44%, N 33%"}, {"frequency_cm-1": 162, "symmetry": "Bu (⊥ b)", "relative_intensity": 1, "raman_active": false, "kinetic_energy": "Mn 44%, N 32%, O 21%"}, {"frequency_cm-1": 163, "symmetry": "Bg", "relative_intensity": null, "raman_active": true, "kinetic_energy": "N 46%, H 31%, O 19%"}, {"frequency_cm-1": 164, "symmetry": "Ag", "relative_intensity": null, "raman_active": true, "kinetic_energy": "N 87%", "motion": "shifts N₃ groups"}, {"frequency_cm-1": 170, "symmetry": "Au (∥ b)", "relative_intensity": 0, "raman_active": false, "kinetic_energy": "O 35%, N 32%, Mn 27%"}, {"frequency_cm-1": 179, "symmetry": "Bg", "relative_intensity": null, "raman_active": true, "kinetic_energy": "H 51%, N 24%, C 16%"}, {"frequency_cm-1": 181, "symmetry": "Bu (⊥ b)", "relative_intensity": 1, "raman_active": false, "kinetic_energy": "N 33%, O 23%, H 23%"}, {"frequency_cm-1": 191, "symmetry": "Ag", "relative_intensity": null, "raman_active": true, "kinetic_energy": "N 72%, O 23%", "motion": "shifts N₃ groups"}, {"frequency_cm-1": 196, "symmetry": "Au (∥ b)", "relative_intensity": 3, "raman_active": false, "kinetic_energy": "N 50%, Mn 35%"}, {"frequency_cm-1": 196, "symmetry": "Bu (⊥ b)", "relative_intensity": 0, "raman_active": false, "kinetic_energy": "H 48%, C 26%"}, {"frequency_cm-1": 207, "symmetry": "Bg", "relative_intensity": null, "raman_active": true, "kinetic_energy": "N 91%"}, {"frequency_cm-1": 208, "symmetry": "Ag", "relative_intensity": null, "raman_active": true, "kinetic_energy": "H 43%, C 33%, N 19%", "motion": "bends C₆H₈N₂ groups"}, {"frequency_cm-1": 212, "symmetry": "Au (∥ b)", "relative_intensity": 0, "raman_active": false, "kinetic_energy": "H 50%, C 38%", "motion": "bends C₆H₈N₂ groups"}, {"frequency_cm-1": 224, "symmetry": "Au (∥ b)", "relative_intensity": 0, "raman_active": false, "kinetic_energy": "O 55%, N 20%, Mn 15%", "motion": "shifts H₂O groups"}, {"frequency_cm-1": 224, "symmetry": "Ag", "relative_intensity": null, "raman_active": true, "kinetic_energy": "O 49%, N 39%"}, {"frequency_cm-1": 234, "symmetry": "Ag", "relative_intensity": null, "raman_active": true, "kinetic_energy": "N 67%"}, {"frequency_cm-1": 242, "symmetry": "Bu (⊥ b)", "relative_intensity": 0, "raman_active": false, "kinetic_energy": "Mn 48%, O 26%, N 18%"}, {"frequency_cm-1": 249, "symmetry": "Bg", "relative_intensity": null, "raman_active": true, "kinetic_energy": "O 57%, N 29%", "motion": "shifts H₂O groups"}, {"frequency_cm-1": 255, "symmetry": "Au (∥ b)", "relative_intensity": 3, "raman_active": false, "kinetic_energy": "N 58%, Mn 23%, O 15%", "motion": "stretches Mn–N"}, {"frequency_cm-1": 259, "symmetry": "Ag", "relative_intensity": null, "raman_active": true, "kinetic_energy": "N 64%, O 31%"}, {"frequency_cm-1": 272, "symmetry": "Bu (⊥ b)", "relative_intensity": 1, "raman_active": false, "kinetic_energy": "N 74%", "motion": "stretches Mn–N"}, {"frequency_cm-1": 278, "symmetry": "Bu (⊥ b)", "relative_intensity": 0, "raman_active": false, "kinetic_energy": "C 49%, H 26%, N 22%", "motion": "bends C₆H₈N₂ groups"}, {"frequency_cm-1": 295, "symmetry": "Au (∥ b)", "relative_intensity": 0, "raman_active": false, "kinetic_energy": "N 77%, Mn 21%", "motion": "stretches Mn–N"}, {"frequency_cm-1": 301, "symmetry": "Bg", "relative_intensity": null, "raman_active": true, "kinetic_energy": "N 63%"}, {"frequency_cm-1": 302, "symmetry": "Bu (⊥ b)", "relative_intensity": 3, "raman_active": false, "kinetic_energy": "N 71%, O 18%", "motion": "turns N₃ groups"}, {"frequency_cm-1": 306, "symmetry": "Bg", "relative_intensity": null, "raman_active": true, "kinetic_energy": "C 42%, N 34%, H 23%", "motion": "bends C₆H₈N₂ groups"}, {"frequency_cm-1": 319, "symmetry": "Au (∥ b)", "relative_intensity": 0, "raman_active": false, "kinetic_energy": "C 62%, H 36%", "motion": "bends C₆H₈N₂ groups"}, {"frequency_cm-1": 319, "symmetry": "Ag", "relative_intensity": null, "raman_active": true, "kinetic_energy": "C 62%, H 36%", "motion": "bends C₆H₈N₂ groups"}, {"frequency_cm-1": 364, "symmetry": "Bg", "relative_intensity": null, "raman_active": true, "kinetic_energy": "O 75%", "motion": "shifts H₂O groups"}, {"frequency_cm-1": 372, "symmetry": "Ag", "relative_intensity": null, "raman_active": true, "kinetic_energy": "O 77%, N 16%", "motion": "shifts H₂O groups"}, {"frequency_cm-1": 407, "symmetry": "Au (∥ b)", "relative_intensity": 0, "raman_active": false, "kinetic_energy": "O 66%, Mn 24%", "motion": "shifts H₂O groups"}, {"frequency_cm-1": 411, "symmetry": "Bu (⊥ b)", "relative_intensity": 2, "raman_active": false, "kinetic_energy": "O 58%, Mn 23%", "motion": "shifts H₂O groups"}, {"frequency_cm-1": 445, "symmetry": "Bg", "relative_intensity": null, "raman_active": true, "kinetic_energy": "C 45%, H 29%, N 25%", "motion": "bends C₆H₈N₂ groups"}, {"frequency_cm-1": 446, "symmetry": "Bu (⊥ b)", "relative_intensity": 0, "raman_active": false, "kinetic_energy": "C 42%, H 28%, N 22%", "motion": "bends C₆H₈N₂ groups"}, {"frequency_cm-1": 458, "symmetry": "Bg", "relative_intensity": null, "raman_active": true, "kinetic_energy": "N 46%, C 38%", "motion": "bends C₆H₈N₂ groups"}, {"frequency_cm-1": 463, "symmetry": "Bu (⊥ b)", "relative_intensity": 0, "raman_active": false, "kinetic_energy": "N 46%, C 40%", "motion": "bends C₆H₈N₂ groups"}, {"frequency_cm-1": 523, "symmetry": "Ag", "relative_intensity": null, "raman_active": true, "kinetic_energy": "C 59%, H 34%", "motion": "bends C₆H₈N₂ groups"}, {"frequency_cm-1": 523, "symmetry": "Au (∥ b)", "relative_intensity": 0, "raman_active": false, "kinetic_energy": "C 60%, H 34%", "motion": "bends C₆H₈N₂ groups"}, {"frequency_cm-1": 550, "symmetry": "Bu (⊥ b)", "relative_intensity": 0, "raman_active": false, "kinetic_energy": "C 78%", "motion": "bends C₆H₈N₂ groups"}, {"frequency_cm-1": 550, "symmetry": "Bg", "relative_intensity": null, "raman_active": true, "kinetic_energy": "C 78%", "motion": "bends C₆H₈N₂ groups"}, {"frequency_cm-1": 618, "symmetry": "Ag", "relative_intensity": null, "raman_active": true, "kinetic_energy": "N 71%, H 20%", "motion": "bends N₃ groups"}, {"frequency_cm-1": 619, "symmetry": "Au (∥ b)", "relative_intensity": 0, "raman_active": false, "kinetic_energy": "C 47%, N 40%", "motion": "bends C₆H₈N₂ groups"}, {"frequency_cm-1": 620, "symmetry": "Bg", "relative_intensity": null, "raman_active": true, "kinetic_energy": "N 93%", "motion": "bends N₃ groups"}, {"frequency_cm-1": 622, "symmetry": "Bu (⊥ b)", "relative_intensity": 3, "raman_active": false, "kinetic_energy": "N 90%", "motion": "bends N₃ groups"}, {"frequency_cm-1": 623, "symmetry": "Au (∥ b)", "relative_intensity": 0, "raman_active": false, "kinetic_energy": "N 96%", "motion": "bends N₃ groups"}, {"frequency_cm-1": 623, "symmetry": "Ag", "relative_intensity": null, "raman_active": true, "kinetic_energy": "C 45%, N 45%", "motion": "bends C₆H₈N₂ groups"}, {"frequency_cm-1": 626, "symmetry": "Bu (⊥ b)", "relative_intensity": 4, "raman_active": false, "kinetic_energy": "N 54%, H 44%"}, {"frequency_cm-1": 633, "symmetry": "Ag", "relative_intensity": null, "raman_active": true, "kinetic_energy": "N 79%, H 20%", "motion": "bends N₃ groups"}, {"frequency_cm-1": 635, "symmetry": "Au (∥ b)", "relative_intensity": 0, "raman_active": false, "kinetic_energy": "N 77%, H 16%", "motion": "bends N₃ groups"}, {"frequency_cm-1": 640, "symmetry": "Bg", "relative_intensity": null, "raman_active": true, "kinetic_energy": "N 92%", "motion": "bends N₃ groups"}, {"frequency_cm-1": 661, "symmetry": "Bu (⊥ b)", "relative_intensity": 5, "raman_active": false, "kinetic_energy": "N 56%, H 42%"}, {"frequency_cm-1": 664, "symmetry": "Ag", "relative_intensity": null, "raman_active": true, "kinetic_energy": "H 57%, N 40%", "motion": "turns H₂O groups"}, {"frequency_cm-1": 683, "symmetry": "Au (∥ b)", "relative_intensity": 0, "raman_active": false, "kinetic_energy": "H 76%, N 21%", "motion": "turns H₂O groups"}, {"frequency_cm-1": 686, "symmetry": "Bg", "relative_intensity": null, "raman_active": true, "kinetic_energy": "H 82%, N 16%", "motion": "turns H₂O groups"}, {"frequency_cm-1": 758, "symmetry": "Au (∥ b)", "relative_intensity": 0, "raman_active": false, "kinetic_energy": "H 40%, C 32%, N 28%"}, {"frequency_cm-1": 761, "symmetry": "Ag", "relative_intensity": null, "raman_active": true, "kinetic_energy": "N 45%, C 41%", "motion": "stretches C–C symmetrically"}, {"frequency_cm-1": 763, "symmetry": "Au (∥ b)", "relative_intensity": 0, "raman_active": false, "kinetic_energy": "C 44%, N 29%, H 26%"}, {"frequency_cm-1": 768, "symmetry": "Ag", "relative_intensity": null, "raman_active": true, "kinetic_energy": "C 47%, H 30%, N 22%", "motion": "bends C₆H₈N₂ groups"}, {"frequency_cm-1": 777, "symmetry": "Bg", "relative_intensity": null, "raman_active": true, "kinetic_energy": "H 94%", "motion": "turns H₂O groups"}, {"frequency_cm-1": 786, "symmetry": "Au (∥ b)", "relative_intensity": 0, "raman_active": false, "kinetic_energy": "H 65%, C 17%, N 16%", "motion": "turns H₂O groups"}, {"frequency_cm-1": 792, "symmetry": "Bu (⊥ b)", "relative_intensity": 6, "raman_active": false, "kinetic_energy": "H 96%", "motion": "turns H₂O groups"}, {"frequency_cm-1": 799, "symmetry": "Ag", "relative_intensity": null, "raman_active": true, "kinetic_energy": "H 86%", "motion": "turns H₂O groups"}, {"frequency_cm-1": 844, "symmetry": "Bg", "relative_intensity": null, "raman_active": true, "kinetic_energy": "H 94%", "motion": "turns H₂O groups"}, {"frequency_cm-1": 853, "symmetry": "Au (∥ b)", "relative_intensity": 0, "raman_active": false, "kinetic_energy": "H 92%", "motion": "turns H₂O groups"}, {"frequency_cm-1": 857, "symmetry": "Bu (⊥ b)", "relative_intensity": 2, "raman_active": false, "kinetic_energy": "H 94%", "motion": "turns H₂O groups"}, {"frequency_cm-1": 860, "symmetry": "Ag", "relative_intensity": null, "raman_active": true, "kinetic_energy": "H 94%", "motion": "turns H₂O groups"}, {"frequency_cm-1": 880, "symmetry": "Bu (⊥ b)", "relative_intensity": 0, "raman_active": false, "kinetic_energy": "H 77%, C 20%", "motion": "bends C₆H₈N₂ groups"}, {"frequency_cm-1": 882, "symmetry": "Bg", "relative_intensity": null, "raman_active": true, "kinetic_energy": "H 78%, C 18%", "motion": "bends C₆H₈N₂ groups"}, {"frequency_cm-1": 900, "symmetry": "Bu (⊥ b)", "relative_intensity": 0, "raman_active": false, "kinetic_energy": "C 63%, H 24%", "motion": "bends C₆H₈N₂ groups"}, {"frequency_cm-1": 900, "symmetry": "Bg", "relative_intensity": null, "raman_active": true, "kinetic_energy": "C 65%, H 21%", "motion": "bends C₆H₈N₂ groups"}, {"frequency_cm-1": 981, "symmetry": "Au (∥ b)", "relative_intensity": 0, "raman_active": false, "kinetic_energy": "H 66%, C 31%", "motion": "bends C₆H₈N₂ groups"}, {"frequency_cm-1": 981, "symmetry": "Ag", "relative_intensity": null, "raman_active": true, "kinetic_energy": "H 65%, C 30%", "motion": "bends C₆H₈N₂ groups"}, {"frequency_cm-1": 985, "symmetry": "Ag", "relative_intensity": null, "raman_active": true, "kinetic_energy": "H 70%, C 30%", "motion": "bends C₆H₈N₂ groups"}, {"frequency_cm-1": 988, "symmetry": "Au (∥ b)", "relative_intensity": 0, "raman_active": false, "kinetic_energy": "H 69%, C 29%", "motion": "bends C₆H₈N₂ groups"}, {"frequency_cm-1": 1005, "symmetry": "Bu (⊥ b)", "relative_intensity": 0, "raman_active": false, "kinetic_energy": "H 54%, C 24%, N 22%", "motion": "bends C₆H₈N₂ groups"}, {"frequency_cm-1": 1005, "symmetry": "Bg", "relative_intensity": null, "raman_active": true, "kinetic_energy": "H 53%, N 24%, C 23%", "motion": "bends C₆H₈N₂ groups"}, {"frequency_cm-1": 1015, "symmetry": "Bu (⊥ b)", "relative_intensity": 0, "raman_active": false, "kinetic_energy": "H 63%, C 30%", "motion": "bends C₆H₈N₂ groups"}, {"frequency_cm-1": 1020, "symmetry": "Bg", "relative_intensity": null, "raman_active": true, "kinetic_energy": "H 64%, C 30%", "motion": "bends C₆H₈N₂ groups"}, {"frequency_cm-1": 1056, "symmetry": "Ag", "relative_intensity": null, "raman_active": true, "kinetic_energy": "H 53%, C 46%", "motion": "bends C₆H₈N₂ groups"}, {"frequency_cm-1": 1057, "symmetry": "Au (∥ b)", "relative_intensity": 0, "raman_active": false, "kinetic_energy": "H 53%, C 46%", "motion": "bends C₆H₈N₂ groups"}, {"frequency_cm-1": 1103, "symmetry": "Ag", "relative_intensity": null, "raman_active": true, "kinetic_energy": "C 41%, H 39%, N 20%"}, {"frequency_cm-1": 1103, "symmetry": "Au (∥ b)", "relative_intensity": 0, "raman_active": false, "kinetic_energy": "C 40%, H 40%, N 19%"}, {"frequency_cm-1": 1196, "symmetry": "Bg", "relative_intensity": null, "raman_active": true, "kinetic_energy": "C 49%, H 29%, N 22%", "motion": "bends C₆H₈N₂ groups"}, {"frequency_cm-1": 1197, "symmetry": "Bu (⊥ b)", "relative_intensity": 2, "raman_active": false, "kinetic_energy": "C 49%, H 29%, N 22%"}, {"frequency_cm-1": 1254, "symmetry": "Ag", "relative_intensity": null, "raman_active": true, "kinetic_energy": "C 51%, H 29%, N 21%"}, {"frequency_cm-1": 1257, "symmetry": "Au (∥ b)", "relative_intensity": 0, "raman_active": false, "kinetic_energy": "C 51%, H 26%, N 23%"}, {"frequency_cm-1": 1288, "symmetry": "Bu (⊥ b)", "relative_intensity": 0, "raman_active": false, "kinetic_energy": "C 45%, H 45%", "motion": "bends C₆H₈N₂ groups"}, {"frequency_cm-1": 1291, "symmetry": "Bg", "relative_intensity": null, "raman_active": true, "kinetic_energy": "C 46%, H 44%", "motion": "bends C₆H₈N₂ groups"}, {"frequency_cm-1": 1292, "symmetry": "Au (∥ b)", "relative_intensity": 0, "raman_active": false, "kinetic_energy": "C 63%, H 21%, N 16%", "motion": "stretches C–N antisymmetrically"}, {"frequency_cm-1": 1295, "symmetry": "Ag", "relative_intensity": null, "raman_active": true, "kinetic_energy": "C 63%, H 21%, N 16%", "motion": "stretches C–N antisymmetrically"}, {"frequency_cm-1": 1364, "symmetry": "Au (∥ b)", "relative_intensity": 0, "raman_active": false, "kinetic_energy": "N 100%", "motion": "stretches N–N symmetrically"}, {"frequency_cm-1": 1364, "symmetry": "Bu (⊥ b)", "relative_intensity": 0, "raman_active": false, "kinetic_energy": "N 100%", "motion": "stretches N–N symmetrically"}, {"frequency_cm-1": 1364, "symmetry": "Bg", "relative_intensity": null, "raman_active": true, "kinetic_energy": "N 100%", "motion": "stretches N–N symmetrically"}, {"frequency_cm-1": 1366, "symmetry": "Ag", "relative_intensity": null, "raman_active": true, "kinetic_energy": "N 100%", "motion": "stretches N–N symmetrically"}, {"frequency_cm-1": 1392, "symmetry": "Bg", "relative_intensity": null, "raman_active": true, "kinetic_energy": "H 73%, C 25%", "motion": "bends C₆H₈N₂ groups"}, {"frequency_cm-1": 1393, "symmetry": "Ag", "relative_intensity": null, "raman_active": true, "kinetic_energy": "H 80%, C 18%", "motion": "bends C₆H₈N₂ groups"}, {"frequency_cm-1": 1394, "symmetry": "Bu (⊥ b)", "relative_intensity": 1, "raman_active": false, "kinetic_energy": "H 73%, C 25%", "motion": "bends C₆H₈N₂ groups"}, {"frequency_cm-1": 1397, "symmetry": "Au (∥ b)", "relative_intensity": 1, "raman_active": false, "kinetic_energy": "H 81%, C 18%", "motion": "bends C₆H₈N₂ groups"}, {"frequency_cm-1": 1423, "symmetry": "Au (∥ b)", "relative_intensity": 3, "raman_active": false, "kinetic_energy": "H 47%, C 41%"}, {"frequency_cm-1": 1424, "symmetry": "Ag", "relative_intensity": null, "raman_active": true, "kinetic_energy": "H 44%, C 43%"}, {"frequency_cm-1": 1431, "symmetry": "Bu (⊥ b)", "relative_intensity": 0, "raman_active": false, "kinetic_energy": "H 85%", "motion": "bends C₆H₈N₂ groups"}, {"frequency_cm-1": 1434, "symmetry": "Bg", "relative_intensity": null, "raman_active": true, "kinetic_energy": "H 84%", "motion": "bends C₆H₈N₂ groups"}, {"frequency_cm-1": 1445, "symmetry": "Au (∥ b)", "relative_intensity": 2, "raman_active": false, "kinetic_energy": "H 66%, C 29%", "motion": "bends C₆H₈N₂ groups"}, {"frequency_cm-1": 1447, "symmetry": "Ag", "relative_intensity": null, "raman_active": true, "kinetic_energy": "H 68%, C 27%", "motion": "bends C₆H₈N₂ groups"}, {"frequency_cm-1": 1448, "symmetry": "Bg", "relative_intensity": null, "raman_active": true, "kinetic_energy": "H 95%", "motion": "bends C₆H₈N₂ groups"}, {"frequency_cm-1": 1451, "symmetry": "Bu (⊥ b)", "relative_intensity": 1, "raman_active": false, "kinetic_energy": "H 94%", "motion": "bends C₆H₈N₂ groups"}, {"frequency_cm-1": 1460, "symmetry": "Ag", "relative_intensity": null, "raman_active": true, "kinetic_energy": "H 93%", "motion": "bends C₆H₈N₂ groups"}, {"frequency_cm-1": 1467, "symmetry": "Au (∥ b)", "relative_intensity": 0, "raman_active": false, "kinetic_energy": "H 94%", "motion": "bends C₆H₈N₂ groups"}, {"frequency_cm-1": 1491, "symmetry": "Bg", "relative_intensity": null, "raman_active": true, "kinetic_energy": "H 49%, C 45%"}, {"frequency_cm-1": 1492, "symmetry": "Bu (⊥ b)", "relative_intensity": 0, "raman_active": false, "kinetic_energy": "H 49%, C 45%"}, {"frequency_cm-1": 1573, "symmetry": "Bu (⊥ b)", "relative_intensity": 0, "raman_active": false, "kinetic_energy": "C 53%, N 40%", "motion": "stretches C–N antisymmetrically"}, {"frequency_cm-1": 1575, "symmetry": "Bg", "relative_intensity": null, "raman_active": true, "kinetic_energy": "C 53%, N 39%", "motion": "stretches C–N antisymmetrically"}, {"frequency_cm-1": 1605, "symmetry": "Au (∥ b)", "relative_intensity": 0, "raman_active": false, "kinetic_energy": "C 77%"}, {"frequency_cm-1": 1606, "symmetry": "Ag", "relative_intensity": null, "raman_active": true, "kinetic_energy": "C 77%"}, {"frequency_cm-1": 1676, "symmetry": "Ag", "relative_intensity": null, "raman_active": true, "kinetic_energy": "H 94%", "motion": "bends H₂O groups"}, {"frequency_cm-1": 1677, "symmetry": "Bu (⊥ b)", "relative_intensity": 0, "raman_active": false, "kinetic_energy": "H 92%", "motion": "bends H₂O groups"}, {"frequency_cm-1": 1679, "symmetry": "Au (∥ b)", "relative_intensity": 4, "raman_active": false, "kinetic_energy": "H 93%", "motion": "bends H₂O groups"}, {"frequency_cm-1": 1681, "symmetry": "Bg", "relative_intensity": null, "raman_active": true, "kinetic_energy": "H 92%", "motion": "bends H₂O groups"}, {"frequency_cm-1": 2118, "symmetry": "Ag", "relative_intensity": null, "raman_active": true, "kinetic_energy": "N 100%", "motion": "stretches N–N antisymmetrically"}, {"frequency_cm-1": 2127, "symmetry": "Au (∥ b)", "relative_intensity": 100, "raman_active": false, "kinetic_energy": "N 100%", "motion": "stretches N–N antisymmetrically"}, {"frequency_cm-1": 2138, "symmetry": "Bu (⊥ b)", "relative_intensity": 23, "raman_active": false, "kinetic_energy": "N 100%", "motion": "stretches N–N antisymmetrically"}, {"frequency_cm-1": 2161, "symmetry": "Bg", "relative_intensity": null, "raman_active": true, "kinetic_energy": "N 100%", "motion": "stretches N–N antisymmetrically"}, {"frequency_cm-1": 3010, "symmetry": "Ag", "relative_intensity": null, "raman_active": true, "kinetic_energy": "H 96%", "motion": "stretches C–H"}, {"frequency_cm-1": 3012, "symmetry": "Bu (⊥ b)", "relative_intensity": 1, "raman_active": false, "kinetic_energy": "H 96%", "motion": "stretches C–H"}, {"frequency_cm-1": 3012, "symmetry": "Au (∥ b)", "relative_intensity": 0, "raman_active": false, "kinetic_energy": "H 96%", "motion": "stretches C–H"}, {"frequency_cm-1": 3013, "symmetry": "Bg", "relative_intensity": null, "raman_active": true, "kinetic_energy": "H 96%", "motion": "stretches C–H"}, {"frequency_cm-1": 3069, "symmetry": "Bg", "relative_intensity": null, "raman_active": true, "kinetic_energy": "H 91%", "motion": "stretches C–H antisymmetrically"}, {"frequency_cm-1": 3070, "symmetry": "Bu (⊥ b)", "relative_intensity": 0, "raman_active": false, "kinetic_energy": "H 91%", "motion": "stretches C–H antisymmetrically"}, {"frequency_cm-1": 3074, "symmetry": "Ag", "relative_intensity": null, "raman_active": true, "kinetic_energy": "H 91%", "motion": "stretches C–H antisymmetrically"}, {"frequency_cm-1": 3074, "symmetry": "Au (∥ b)", "relative_intensity": 1, "raman_active": false, "kinetic_energy": "H 91%", "motion": "stretches C–H antisymmetrically"}, {"frequency_cm-1": 3121, "symmetry": "Bu (⊥ b)", "relative_intensity": 84, "raman_active": false, "kinetic_energy": "H 93%", "motion": "stretches O–H"}, {"frequency_cm-1": 3124, "symmetry": "Bg", "relative_intensity": null, "raman_active": true, "kinetic_energy": "H 93%"}, {"frequency_cm-1": 3132, "symmetry": "Bu (⊥ b)", "relative_intensity": 33, "raman_active": false, "kinetic_energy": "H 92%", "motion": "stretches C–H"}, {"frequency_cm-1": 3134, "symmetry": "Bg", "relative_intensity": null, "raman_active": true, "kinetic_energy": "H 93%"}, {"frequency_cm-1": 3136, "symmetry": "Au (∥ b)", "relative_intensity": 0, "raman_active": false, "kinetic_energy": "H 92%", "motion": "stretches C–H"}, {"frequency_cm-1": 3142, "symmetry": "Ag", "relative_intensity": null, "raman_active": true, "kinetic_energy": "H 91%", "motion": "stretches C–H"}, {"frequency_cm-1": 3154, "symmetry": "Au (∥ b)", "relative_intensity": 0, "raman_active": false, "kinetic_energy": "H 92%", "motion": "stretches C–H antisymmetrically"}, {"frequency_cm-1": 3156, "symmetry": "Bu (⊥ b)", "relative_intensity": 0, "raman_active": false, "kinetic_energy": "H 91%", "motion": "stretches C–H antisymmetrically"}, {"frequency_cm-1": 3156, "symmetry": "Ag", "relative_intensity": null, "raman_active": true, "kinetic_energy": "H 91%", "motion": "stretches C–H antisymmetrically"}, {"frequency_cm-1": 3156, "symmetry": "Bg", "relative_intensity": null, "raman_active": true, "kinetic_energy": "H 91%", "motion": "stretches C–H antisymmetrically"}, {"frequency_cm-1": 3158, "symmetry": "Au (∥ b)", "relative_intensity": 0, "raman_active": false, "kinetic_energy": "H 92%", "motion": "stretches C–H antisymmetrically"}, {"frequency_cm-1": 3165, "symmetry": "Ag", "relative_intensity": null, "raman_active": true, "kinetic_energy": "H 94%", "motion": "stretches O–H"}, {"frequency_cm-1": 3352, "symmetry": "Ag", "relative_intensity": null, "raman_active": true, "kinetic_energy": "H 93%", "motion": "stretches O–H"}, {"frequency_cm-1": 3352, "symmetry": "Au (∥ b)", "relative_intensity": 76, "raman_active": false, "kinetic_energy": "H 94%", "motion": "stretches O–H"}, {"frequency_cm-1": 3353, "symmetry": "Bg", "relative_intensity": null, "raman_active": true, "kinetic_energy": "H 94%", "motion": "stretches O–H"}, {"frequency_cm-1": 3354, "symmetry": "Bu (⊥ b)", "relative_intensity": 13, "raman_active": false, "kinetic_energy": "H 94%", "motion": "stretches O–H"}]}, "ground_state": {"method": "r²SCAN+rVV10", "program": "dft", "energy_above_hull_meV_per_atom": 247, "magnetic_order": "antiferromagnetic"}, "notes_on_the_results": {"notes": ["The second strongest line, at 3121 cm⁻¹, is 84% as strong as the strongest, so a small error could make them change places.", "The Born charges, as means over directions and each element's atoms, are 2.56 for Mn, 0.08 for C, −1.37 for O, −0.46 for N and 0.28 for H. A line's dipole needn't follow from the mean Born charges, since their principal values run from −0.51 to 1.01 for C, from −1.71 to −0.85 for O, from −3.17 to 4.53 for N and from −0.17 to 1.60 for H.", "The lowest vibration at Γ, at 45 cm⁻¹, is too near zero to tell whether the crystal would distort.", "The remaining notes are on the crystal's structure and ground state.", "Its volume ends 7% smaller than in the measured structure from which it began. The calculation leaves out thermal and zero-point expansion."]}, "run_times": {"this_property": ["r²SCAN+rVV10 finite-difference Γ-point phonons with their ground state, 2 runs (58 atoms, spin-polarised): 68 min (48 k-points) and 3.4 h (192 k-points) on 16 vCPUs (AMD EPYC).", "r²SCAN+rVV10 single point with Berry-phase polarisation, 88 runs (58 atoms, 150 k-points, spin-polarised): 68 s to 4.3 min each on 16 vCPUs, summing to 3.0 h.", "HSE06 single point (58 atoms, 15 k-points, spin-polarised): 68 s on 16 vCPUs (AMD EPYC).", "HSE06 DFPT permittivity and Born charges with their ground state (58 atoms, 15 k-points, further k-points of its own for the field's response, spin-polarised): 12 min on 32 vCPUs (AMD EPYC).", "Together these used 127 vCPU-hours."]}}